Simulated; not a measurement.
{"material": "amorphous Zr₀.₈Sm₀.₂O₁.₃₈N₀.₃₅ on 4H-SiC", "family": "amorphous insulators on GaN and silicon carbide", "design": {"channel": "4H-SiC", "host": "Zr", "guest": "Sm", "share": 0.2, "nitrogen": 0.2}, "what": "one periodic stack of amorphous Zr₀.₈Sm₀.₂O₁.₃₈N₀.₃₅ and 4H-SiC(0001), with two interfaces", "formula": "Sm7Zr28C120H24N15O56Si120", "method": "Quenched from the melt with the learned potential PET-MAD, and partly relaxed in r²SCAN (our DFT code) with the channel's inner planes held. The barriers use this stack's line-up, HSE06 edges for the channel, and dielectric-dependent PBE0 edges for the vibrating glass. The channel is two mirrored halves, whose backs are capped with hydrogen and face each other across a gap.", "check_against_measurements": {"summary": "Barriers for holes were compared with 18 photoemission values from three groups, mostly of simple oxides on GaN. A change of insulator within one group's values was 0.63 eV off, against 1.03 eV for predicting no change, but among the metal oxides alone it was hardly better than predicting no change. Barriers for electrons failed the same check (1.6 eV off, no better than no change), and oxynitrides, the interface's own dipole and the other properties are unchecked.", "properties": {"barrier for holes": {"bar": "missed, with an error in a change of 0.63 eV, where 0.5 was allowed and predicting no change gives 1.03", "least_change_taken_as_resolved": "0.65 eV"}}, "failed": {"barrier for electrons": "an error in a change of 1.63 eV, against a bar of 0.50 and 1.60 for predicting no change"}}, "known_limit": "Against 12 measured cases on GaN and SiC, ten of this method's conduction edges were within about 0.8 eV, as often high as low. MgO's was about 3 eV too low, and that of an oxide of Al and Ti 1.5 eV too high. So a change in the barrier for electrons between insulators was no better than predicting none. Where our DFT code holds a lanthanide's 4f shell in the core, it uses pslibrary's PAW files with an added f projector. That projector was set by agreement with VASP, so a repeat in VASP isn't wholly independent.", "caveats": ["The learned potential treated Sm as Y. DFT has Sm with its 4f shell in the core, so the edges leave out any 4f levels.", "By our own rule, a cell is partly crystallised if its cations' strongest Bragg peak is over half a perfect crystal's. Glassy ones have 0.15 to 0.4 of it, and some lie between.", "The hybrid's gaps of these glasses can miss those of real films by about 2 eV either way. Silica's is 9.9 eV against a measured 8.9 (Afanas'ev and Stesmans, 2000), and MgO's barriers on GaN are 2.3 eV for holes and 0.1 for electrons, against a measured 1.2 and 2.8 (Supardan and colleagues, 2019)."], "quench_ps": 13.8, "partly_crystallised": false, "strongest_bragg_peak_of_the_cations": 0.364, "barriers_ev": {"electrons": 0.083, "holes": 0.966}, "r2scan_gap_at_one_k_point_ev": 1.498, "largest_force_left_ev_angstrom": 0.078, "structure_from_learned_potential": {"lattice_angstrom": [[9.228, 5.328, 0.0], [-9.228, 5.328, 0.0], [0.0, 0.0, 44.433]], "sites_fractional": [["Si", 0.0091, 0.506, 0.6173], ["Si", 0.169, 0.8395, 0.6168], ["Si", 0.0041, 0.0094, 0.6167], ["Si", 0.1724, 0.3416, 0.6183], ["Si", 0.3381, 0.6788, 0.616], ["Si", 0.3376, 0.1737, 0.6176], ["Si", 0.5053, 0.5076, 0.617], ["Si", 0.6687, 0.8388, 0.6162], ["Si", 0.5036, 0.0067, 0.615], ["Si", 0.67, 0.3382, 0.6183], ["Si", 0.8374, 0.6762, 0.6192], ["Si", 0.8357, 0.1719, 0.6177], ["C", 0.1705, 0.6741, 0.6021], ["C", 0.3352, 0.0061, 0.6026], ["C", 0.1719, 0.1748, 0.603], ["C", 0.3374, 0.5083, 0.6035], ["C", 0.5037, 0.84, 0.6015], ["C", 0.5035, 0.3392, 0.6029], ["C", 0.6703, 0.6719, 0.6025], ["C", 0.8357, 0.0054, 0.6026], ["C", 0.6705, 0.1731, 0.6027], ["C", 0.8385, 0.5063, 0.6042], ["C", 0.0032, 0.8405, 0.603], ["C", 0.0044, 0.3373, 0.6029], ["Si", 0.1668, 0.6677, 0.5601], ["Si", 0.3338, 0.0011, 0.5601], ["Si", 0.1676, 0.1683, 0.5605], ["Si", 0.3338, 0.5011, 0.5606], ["Si", 0.5006, 0.8345, 0.5596], ["Si", 0.5007, 0.3344, 0.5605], ["Si", 0.6675, 0.6671, 0.5604], ["Si", 0.8338, 0.0009, 0.5603], ["Si", 0.6672, 0.1677, 0.5603], ["Si", 0.834, 0.5011, 0.5612], ["Si", 0.0001, 0.8341, 0.5606], ["Si", 0.0006, 0.3338, 0.5606], ["C", 0.1667, 0.5, 0.546], ["C", 0.3333, 0.8333, 0.546], ["C", 0.1667, 1.0, 0.546], ["C", 0.3333, 0.3333, 0.546], ["C", 0.5, 0.6667, 0.546], ["C", 0.5, 0.1667, 0.546], ["C", 0.6667, 0.5, 0.546], ["C", 0.8333, 0.8333, 0.546], ["C", 0.6667, 1.0, 0.546], ["C", 0.8333, 0.3333, 0.546], ["C", 0.0, 0.6667, 0.546], ["C", 0.0, 0.1667, 0.546], ["Si", 0.1667, 0.5, 0.5034], ["Si", 0.3333, 0.8333, 0.5034], ["Si", 0.1667, 1.0, 0.5034], ["Si", 0.3333, 0.3333, 0.5034], ["Si", 0.5, 0.6667, 0.5034], ["Si", 0.5, 0.1667, 0.5034], ["Si", 0.6667, 0.5, 0.5034], ["Si", 0.8333, 0.8333, 0.5034], ["Si", 0.6667, 1.0, 0.5034], ["Si", 0.8333, 0.3333, 0.5034], ["Si", 0.0, 0.6667, 0.5034], ["Si", 0.0, 0.1667, 0.5034], ["C", 0.1667, 0.6667, 0.4892], ["C", 0.3333, 0.0, 0.4892], ["C", 0.1667, 0.1667, 0.4892], ["C", 0.3333, 0.5, 0.4892], ["C", 0.5, 0.8333, 0.4892], ["C", 0.5, 0.3333, 0.4892], ["C", 0.6667, 0.6667, 0.4892], ["C", 0.8333, 0.0, 0.4892], ["C", 0.6667, 0.1667, 0.4892], ["C", 0.8333, 0.5, 0.4892], ["C", 0.0, 0.8333, 0.4892], ["C", 0.0, 0.3333, 0.4892], ["Si", 0.1667, 0.6667, 0.4467], ["Si", 0.3333, 0.0, 0.4467], ["Si", 0.1667, 0.1667, 0.4467], ["Si", 0.3333, 0.5, 0.4467], ["Si", 0.5, 0.8333, 0.4467], ["Si", 0.5, 0.3333, 0.4467], ["Si", 0.6667, 0.6667, 0.4467], ["Si", 0.8333, 0.0, 0.4467], ["Si", 0.6667, 0.1667, 0.4467], ["Si", 0.8333, 0.5, 0.4467], ["Si", 0.0, 0.8333, 0.4467], ["Si", 0.0, 0.3333, 0.4467], ["C", 1.0, 0.5, 0.4327], ["C", 0.1667, 0.8333, 0.4327], ["C", 0.0, 0.0, 0.4327], ["C", 0.1667, 0.3333, 0.4327], ["C", 0.3333, 0.6667, 0.4327], ["C", 0.3333, 0.1667, 0.4327], ["C", 0.5, 0.5, 0.4327], ["C", 0.6667, 0.8333, 0.4327], ["C", 0.5, 1.0, 0.4327], ["C", 0.6667, 0.3333, 0.4327], ["C", 0.8333, 0.6667, 0.4327], ["C", 0.8333, 0.1667, 0.4327], ["Si", 1.0, 0.5, 0.3901], ["Si", 0.1667, 0.8333, 0.3901], ["Si", 0.0, 0.0, 0.3901], ["Si", 0.1667, 0.3333, 0.3901], ["Si", 0.3333, 0.6667, 0.3901], ["Si", 0.3333, 0.1667, 0.3901], ["Si", 0.5, 0.5, 0.3901], ["Si", 0.6667, 0.8333, 0.3901], ["Si", 0.5, 1.0, 0.3901], ["Si", 0.6667, 0.3333, 0.3901], ["Si", 0.8333, 0.6667, 0.3901], ["Si", 0.8333, 0.1667, 0.3901], ["C", 0.1667, 0.6667, 0.3759], ["C", 0.3333, 0.0, 0.3759], ["C", 0.1667, 0.1667, 0.3759], ["C", 0.3333, 0.5, 0.3759], ["C", 0.5, 0.8333, 0.3759], ["C", 0.5, 0.3333, 0.3759], ["C", 0.6667, 0.6667, 0.3759], ["C", 0.8333, 0.0, 0.3759], ["C", 0.6667, 0.1667, 0.3759], ["C", 0.8333, 0.5, 0.3759], ["C", 0.0, 0.8333, 0.3759], ["C", 0.0, 0.3333, 0.3759], ["H", 0.1667, 0.6667, 0.3518], ["H", 0.3333, 0.0, 0.3518], ["H", 0.1667, 0.1667, 0.3518], ["H", 0.3333, 0.5, 0.3518], ["H", 0.5, 0.8333, 0.3518], ["H", 0.5, 0.3333, 0.3518], ["H", 0.6667, 0.6667, 0.3518], ["H", 0.8333, 0.0, 0.3518], ["H", 0.6667, 0.1667, 0.3518], ["H", 0.8333, 0.5, 0.3518], ["H", 0.0, 0.8333, 0.3518], ["H", 0.0, 0.3333, 0.3518], ["Si", 0.9967, 0.4975, 0.0005], ["Si", 0.1652, 0.8311, 0.0001], ["Si", 0.9991, 0.9972, 0.9998], ["Si", 0.1651, 0.3314, 0.0002], ["Si", 0.3302, 0.6638, 0.9978], ["Si", 0.3316, 0.1628, 0.0008], ["Si", 0.4986, 0.4963, 0.9989], ["Si", 0.6662, 0.832, 0.9989], ["Si", 0.498, 0.9972, 0.9975], ["Si", 0.6647, 0.3272, 0.0014], ["Si", 0.8316, 0.6632, 0.0005], ["Si", 0.8321, 0.1642, 0.9996], ["C", 0.1655, 0.6642, 0.0137], ["C", 0.3332, 0.997, 0.0137], ["C", 0.1645, 0.1647, 0.014], ["C", 0.3324, 0.4987, 0.0133], ["C", 0.4983, 0.8305, 0.0124], ["C", 0.4987, 0.331, 0.0144], ["C", 0.6651, 0.6652, 0.0133], ["C", 0.8319, 0.9973, 0.0135], ["C", 0.6643, 0.1607, 0.014], ["C", 0.8312, 0.4975, 0.0145], ["C", 0.9984, 0.8304, 0.014], ["C", 0.9983, 0.3309, 0.0138], ["Si", 0.1669, 0.6664, 0.0564], ["Si", 0.3338, 0.9995, 0.0564], ["Si", 0.1662, 0.1665, 0.0566], ["Si", 0.3333, 0.5002, 0.0562], ["Si", 0.4996, 0.8329, 0.0558], ["Si", 0.4997, 0.3332, 0.0567], ["Si", 0.6662, 0.6666, 0.0563], ["Si", 0.8327, 0.9993, 0.0564], ["Si", 0.6658, 0.1649, 0.0565], ["Si", 0.8332, 0.4999, 0.0569], ["Si", 0.9998, 0.8328, 0.0566], ["Si", 0.9997, 0.3328, 0.0566], ["C", 0.1667, 0.5, 0.0707], ["C", 0.3333, 0.8333, 0.0707], ["C", 0.1667, 1.0, 0.0707], ["C", 0.3333, 0.3333, 0.0707], ["C", 0.5, 0.6667, 0.0707], ["C", 0.5, 0.1667, 0.0707], ["C", 0.6667, 0.5, 0.0707], ["C", 0.8333, 0.8333, 0.0707], ["C", 0.6667, 1.0, 0.0707], ["C", 0.8333, 0.3333, 0.0707], ["C", 0.0, 0.6667, 0.0707], ["C", 0.0, 0.1667, 0.0707], ["Si", 0.1667, 0.5, 0.1133], ["Si", 0.3333, 0.8333, 0.1133], ["Si", 0.1667, 1.0, 0.1133], ["Si", 0.3333, 0.3333, 0.1133], ["Si", 0.5, 0.6667, 0.1133], ["Si", 0.5, 0.1667, 0.1133], ["Si", 0.6667, 0.5, 0.1133], ["Si", 0.8333, 0.8333, 0.1133], ["Si", 0.6667, 1.0, 0.1133], ["Si", 0.8333, 0.3333, 0.1133], ["Si", 0.0, 0.6667, 0.1133], ["Si", 0.0, 0.1667, 0.1133], ["C", 0.1667, 0.6667, 0.1275], ["C", 0.3333, 0.0, 0.1275], ["C", 0.1667, 0.1667, 0.1275], ["C", 0.3333, 0.5, 0.1275], ["C", 0.5, 0.8333, 0.1275], ["C", 0.5, 0.3333, 0.1275], ["C", 0.6667, 0.6667, 0.1275], ["C", 0.8333, 0.0, 0.1275], ["C", 0.6667, 0.1667, 0.1275], ["C", 0.8333, 0.5, 0.1275], ["C", 0.0, 0.8333, 0.1275], ["C", 0.0, 0.3333, 0.1275], ["Si", 0.1667, 0.6667, 0.17], ["Si", 0.3333, 0.0, 0.17], ["Si", 0.1667, 0.1667, 0.17], ["Si", 0.3333, 0.5, 0.17], ["Si", 0.5, 0.8333, 0.17], ["Si", 0.5, 0.3333, 0.17], ["Si", 0.6667, 0.6667, 0.17], ["Si", 0.8333, 0.0, 0.17], ["Si", 0.6667, 0.1667, 0.17], ["Si", 0.8333, 0.5, 0.17], ["Si", 0.0, 0.8333, 0.17], ["Si", 0.0, 0.3333, 0.17], ["C", 1.0, 0.5, 0.184], ["C", 0.1667, 0.8333, 0.184], ["C", 0.0, 0.0, 0.184], ["C", 0.1667, 0.3333, 0.184], ["C", 0.3333, 0.6667, 0.184], ["C", 0.3333, 0.1667, 0.184], ["C", 0.5, 0.5, 0.184], ["C", 0.6667, 0.8333, 0.184], ["C", 0.5, 1.0, 0.184], ["C", 0.6667, 0.3333, 0.184], ["C", 0.8333, 0.6667, 0.184], ["C", 0.8333, 0.1667, 0.184], ["Si", 1.0, 0.5, 0.2267], ["Si", 0.1667, 0.8333, 0.2267], ["Si", 0.0, 0.0, 0.2267], ["Si", 0.1667, 0.3333, 0.2267], ["Si", 0.3333, 0.6667, 0.2267], ["Si", 0.3333, 0.1667, 0.2267], ["Si", 0.5, 0.5, 0.2267], ["Si", 0.6667, 0.8333, 0.2267], ["Si", 0.5, 1.0, 0.2267], ["Si", 0.6667, 0.3333, 0.2267], ["Si", 0.8333, 0.6667, 0.2267], ["Si", 0.8333, 0.1667, 0.2267], ["C", 0.1667, 0.6667, 0.2409], ["C", 0.3333, 0.0, 0.2409], ["C", 0.1667, 0.1667, 0.2409], ["C", 0.3333, 0.5, 0.2409], ["C", 0.5, 0.8333, 0.2409], ["C", 0.5, 0.3333, 0.2409], ["C", 0.6667, 0.6667, 0.2409], ["C", 0.8333, 0.0, 0.2409], ["C", 0.6667, 0.1667, 0.2409], ["C", 0.8333, 0.5, 0.2409], ["C", 0.0, 0.8333, 0.2409], ["C", 0.0, 0.3333, 0.2409], ["H", 0.1667, 0.6667, 0.2649], ["H", 0.3333, 0.0, 0.2649], ["H", 0.1667, 0.1667, 0.2649], ["H", 0.3333, 0.5, 0.2649], ["H", 0.5, 0.8333, 0.2649], ["H", 0.5, 0.3333, 0.2649], ["H", 0.6667, 0.6667, 0.2649], ["H", 0.8333, 0.0, 0.2649], ["H", 0.6667, 0.1667, 0.2649], ["H", 0.8333, 0.5, 0.2649], ["H", 0.0, 0.8333, 0.2649], ["H", 0.0, 0.3333, 0.2649], ["O", 0.8082, 0.3798, 0.7271], ["Zr", 0.914, 0.5268, 0.8141], ["Zr", 0.2144, 0.5336, 0.8653], ["O", 0.6701, 0.3241, 0.9649], ["Zr", 0.5642, 0.2827, 0.8081], ["O", 0.6545, 0.8297, 0.6523], ["O", 0.35, 0.2604, 0.7837], ["O", 0.6677, 0.879, 0.765], ["N", 0.1096, 0.3636, 0.7808], ["Zr", 0.3197, 0.3002, 0.936], ["N", 0.4049, 0.09, 0.8302], ["O", 0.9948, 0.4927, 0.9636], ["N", 0.6654, 0.3348, 0.6567], ["O", 0.3414, 0.8041, 0.7746], ["Zr", 0.668, 0.9112, 0.8664], ["Zr", 0.1285, 0.4819, 0.9348], ["O", 0.3531, 0.5258, 0.8367], ["Zr", 0.87, 0.9751, 0.7494], ["O", 0.1681, 0.3372, 0.9622], ["O", 0.1036, 0.3917, 0.7095], ["O", 0.696, 0.7502, 0.8495], ["Zr", 0.6377, 0.1627, 0.734], ["O", 0.4613, 0.6001, 0.776], ["Zr", 0.3103, 0.4257, 0.7973], ["O", 0.2317, 0.9416, 0.7132], ["O", 0.8374, 0.1733, 0.6539], ["O", 0.6699, 0.8353, 0.9601], ["O", 0.0954, 0.0991, 0.7217], ["O", 0.1972, 0.9631, 0.7689], ["Sm", 0.6756, 0.7176, 0.7983], ["O", 0.8422, 0.9788, 0.9047], ["Zr", 0.3666, 0.8851, 0.8178], ["O", 0.0135, 0.0285, 0.6533], ["O", 0.9764, 0.6925, 0.7168], ["O", 0.7577, 0.307, 0.8281], ["O", 0.1683, 0.8326, 0.9631], ["Sm", 0.4704, 0.1677, 0.8793], ["O", 0.8536, 0.1103, 0.8532], ["O", 0.5606, 0.9063, 0.8313], ["N", 0.0256, 0.4335, 0.8403], ["O", 0.9604, 0.0518, 0.7914], ["Zr", 0.8465, 0.3204, 0.8743], ["Sm", 0.0316, 0.8836, 0.6861], ["N", 0.776, 0.4387, 0.8965], ["Zr", 0.3058, 0.8422, 0.933], ["O", 0.9929, 0.9855, 0.9631], ["Zr", 0.6825, 0.4651, 0.9355], ["Zr", 0.6743, 0.0276, 0.9339], ["O", 0.0281, 0.3388, 0.8971], ["O", 0.1491, 0.831, 0.8214], ["O", 0.2714, 0.7353, 0.8527], ["O", 0.1662, 0.6468, 0.9052], ["Zr", 0.8755, 0.8343, 0.9328], ["O", 0.3436, 0.7016, 0.6528], ["Zr", 0.465, 0.7579, 0.7423], ["Sm", 0.8657, 0.5132, 0.6807], ["N", 0.324, 0.6602, 0.958], ["Zr", 0.7114, 0.5671, 0.8686], ["N", 0.8395, 0.6907, 0.6575], ["Zr", 0.2808, 0.1245, 0.74], ["Sm", 0.1693, 0.0454, 0.8131], ["O", 0.843, 0.7717, 0.7629], ["Zr", 0.107, 0.7965, 0.8683], ["Zr", 0.5126, 0.3371, 0.6805], ["O", 0.4948, 0.3317, 0.9124], ["O", 0.5074, 0.5099, 0.6543], ["O", 0.1766, 0.8503, 0.6535], ["N", 0.4974, 0.9888, 0.9578], ["O", 0.5918, 0.1597, 0.7758], ["O", 0.0614, 0.9666, 0.8574], ["N", 0.2641, 0.7008, 0.7162], ["N", 0.9976, 0.5737, 0.7684], ["Zr", 0.1612, 0.7685, 0.7467], ["O", 0.8592, 0.1651, 0.7362], ["O", 0.18, 0.3523, 0.6554], ["Zr", 0.6694, 0.7027, 0.6838], ["O", 0.207, 0.1832, 0.901], ["O", 0.5366, 0.8345, 0.9053], ["O", 0.6798, 0.6506, 0.9109], ["O", 0.3061, 0.951, 0.8957], ["Zr", 0.0313, 0.1112, 0.8782], ["Zr", 0.0012, 0.3921, 0.7458], ["N", 0.9052, 0.6408, 0.8491], ["N", 0.4713, 0.6271, 0.7086], ["O", 0.3204, 0.4961, 0.9085], ["O", 0.8275, 0.8842, 0.7062], ["O", 0.544, 0.9565, 0.7179], ["N", 0.4773, 0.2026, 0.7177], ["O", 0.347, 0.1798, 0.6544], ["O", 0.6655, 0.1225, 0.8922], ["O", 0.3243, 0.1619, 0.9642], ["O", 0.8244, 0.6574, 0.9628], ["Sm", 0.991, 0.1805, 0.6846], ["O", 0.0306, 0.5127, 0.6535], ["Zr", 0.4911, 0.6506, 0.9327], ["Zr", 0.8046, 0.5707, 0.7487], ["Zr", 0.2808, 0.5538, 0.687], ["N", 0.4997, 0.4941, 0.9599], ["O", 0.6755, 0.525, 0.7077], ["O", 0.557, 0.3842, 0.8488], ["O", 0.9944, 0.8029, 0.9058], ["Sm", 0.371, 0.902, 0.6826], ["Zr", 0.9726, 0.2304, 0.8152], ["N", 0.7113, 0.5013, 0.7913], ["O", 0.8272, 0.1575, 0.9625], ["O", 0.1385, 0.2342, 0.8363]]}, "structure_after_r2scan": {"lattice_angstrom": [[9.228, 5.328, 0.0], [-9.228, 5.328, 0.0], [0.0, 0.0, 44.433]], "sites_fractional": [["Si", 0.0092, 0.5035, 0.6169], ["Si", 0.1647, 0.8339, 0.6167], ["Si", 0.0022, 0.0069, 0.6165], ["Si", 0.1698, 0.3381, 0.6185], ["Si", 0.3345, 0.6749, 0.6161], ["Si", 0.3352, 0.1721, 0.6178], ["Si", 0.5025, 0.5046, 0.6171], ["Si", 0.669, 0.8362, 0.6166], ["Si", 0.5033, 0.0049, 0.6074], ["Si", 0.6667, 0.3364, 0.6183], ["Si", 0.8346, 0.6724, 0.6196], ["Si", 0.8345, 0.1695, 0.6174], ["C", 0.1691, 0.6718, 0.6017], ["C", 0.3339, 0.0032, 0.6031], ["C", 0.1704, 0.1722, 0.603], ["C", 0.3353, 0.506, 0.6037], ["C", 0.5027, 0.8373, 0.6016], ["C", 0.5011, 0.3367, 0.6029], ["C", 0.6682, 0.6694, 0.6027], ["C", 0.8337, 0.0031, 0.6026], ["C", 0.6696, 0.1721, 0.6023], ["C", 0.8372, 0.5034, 0.6046], ["C", 0.0009, 0.8378, 0.6031], ["C", 0.0024, 0.3343, 0.6028], ["Si", 0.1662, 0.6668, 0.5599], ["Si", 0.3325, 0.0004, 0.5593], ["Si", 0.1675, 0.1684, 0.5606], ["Si", 0.333, 0.5004, 0.5607], ["Si", 0.5005, 0.833, 0.5589], ["Si", 0.5002, 0.3345, 0.5605], ["Si", 0.6676, 0.6669, 0.5605], ["Si", 0.8339, 0.0004, 0.5604], ["Si", 0.6682, 0.1685, 0.5592], ["Si", 0.8338, 0.501, 0.5613], ["Si", 0.9992, 0.8331, 0.5607], ["Si", 0.0008, 0.333, 0.5606], ["C", 0.1667, 0.5, 0.546], ["C", 0.3333, 0.8333, 0.546], ["C", 0.1667, 1.0, 0.546], ["C", 0.3333, 0.3333, 0.546], ["C", 0.5, 0.6667, 0.546], ["C", 0.5, 0.1667, 0.546], ["C", 0.6667, 0.5, 0.546], ["C", 0.8333, 0.8333, 0.546], ["C", 0.6667, 1.0, 0.546], ["C", 0.8333, 0.3333, 0.546], ["C", 0.0, 0.6667, 0.546], ["C", 0.0, 0.1667, 0.546], ["Si", 0.1667, 0.5, 0.5034], ["Si", 0.3333, 0.8333, 0.5034], ["Si", 0.1667, 1.0, 0.5034], ["Si", 0.3333, 0.3333, 0.5034], ["Si", 0.5, 0.6667, 0.5034], ["Si", 0.5, 0.1667, 0.5034], ["Si", 0.6667, 0.5, 0.5034], ["Si", 0.8333, 0.8333, 0.5034], ["Si", 0.6667, 1.0, 0.5034], ["Si", 0.8333, 0.3333, 0.5034], ["Si", 0.0, 0.6667, 0.5034], ["Si", 0.0, 0.1667, 0.5034], ["C", 0.1667, 0.6667, 0.4892], ["C", 0.3333, 0.0, 0.4892], ["C", 0.1667, 0.1667, 0.4892], ["C", 0.3333, 0.5, 0.4892], ["C", 0.5, 0.8333, 0.4892], ["C", 0.5, 0.3333, 0.4892], ["C", 0.6667, 0.6667, 0.4892], ["C", 0.8333, 0.0, 0.4892], ["C", 0.6667, 0.1667, 0.4892], ["C", 0.8333, 0.5, 0.4892], ["C", 0.0, 0.8333, 0.4892], ["C", 0.0, 0.3333, 0.4892], ["Si", 0.1667, 0.6667, 0.4467], ["Si", 0.3333, 0.0, 0.4467], ["Si", 0.1667, 0.1667, 0.4467], ["Si", 0.3333, 0.5, 0.4467], ["Si", 0.5, 0.8333, 0.4467], ["Si", 0.5, 0.3333, 0.4467], ["Si", 0.6667, 0.6667, 0.4467], ["Si", 0.8333, 0.0, 0.4467], ["Si", 0.6667, 0.1667, 0.4467], ["Si", 0.8333, 0.5, 0.4467], ["Si", 0.0, 0.8333, 0.4467], ["Si", 0.0, 0.3333, 0.4467], ["C", 1.0, 0.5, 0.4327], ["C", 0.1667, 0.8333, 0.4327], ["C", 0.0, 0.0, 0.4327], ["C", 0.1667, 0.3333, 0.4327], ["C", 0.3333, 0.6667, 0.4327], ["C", 0.3333, 0.1667, 0.4327], ["C", 0.5, 0.5, 0.4327], ["C", 0.6667, 0.8333, 0.4327], ["C", 0.5, 1.0, 0.4327], ["C", 0.6667, 0.3333, 0.4327], ["C", 0.8333, 0.6667, 0.4327], ["C", 0.8333, 0.1667, 0.4327], ["Si", 1.0, 0.5, 0.3901], ["Si", 0.1667, 0.8333, 0.3901], ["Si", 0.0, 0.0, 0.3901], ["Si", 0.1667, 0.3333, 0.3901], ["Si", 0.3333, 0.6667, 0.3901], ["Si", 0.3333, 0.1667, 0.3901], ["Si", 0.5, 0.5, 0.3901], ["Si", 0.6667, 0.8333, 0.3901], ["Si", 0.5, 1.0, 0.3901], ["Si", 0.6667, 0.3333, 0.3901], ["Si", 0.8333, 0.6667, 0.3901], ["Si", 0.8333, 0.1667, 0.3901], ["C", 0.1667, 0.6667, 0.3759], ["C", 0.3333, 0.0, 0.3759], ["C", 0.1667, 0.1667, 0.3759], ["C", 0.3333, 0.5, 0.3759], ["C", 0.5, 0.8333, 0.3759], ["C", 0.5, 0.3333, 0.3759], ["C", 0.6667, 0.6667, 0.3759], ["C", 0.8333, 0.0, 0.3759], ["C", 0.6667, 0.1667, 0.3759], ["C", 0.8333, 0.5, 0.3759], ["C", 0.0, 0.8333, 0.3759], ["C", 0.0, 0.3333, 0.3759], ["H", 0.1667, 0.6667, 0.3518], ["H", 0.3333, 0.0, 0.3518], ["H", 0.1667, 0.1667, 0.3518], ["H", 0.3333, 0.5, 0.3518], ["H", 0.5, 0.8333, 0.3518], ["H", 0.5, 0.3333, 0.3518], ["H", 0.6667, 0.6667, 0.3518], ["H", 0.8333, 0.0, 0.3518], ["H", 0.6667, 0.1667, 0.3518], ["H", 0.8333, 0.5, 0.3518], ["H", 0.0, 0.8333, 0.3518], ["H", 0.0, 0.3333, 0.3518], ["Si", 0.9955, 0.4962, 0.001], ["Si", 0.1641, 0.8297, 0.0005], ["Si", 0.9977, 0.9952, 0.9999], ["Si", 0.1635, 0.3295, 0.0006], ["Si", 0.3285, 0.6614, 0.9982], ["Si", 0.3308, 0.1619, 0.001], ["Si", 0.4969, 0.4942, 0.9996], ["Si", 0.6651, 0.8301, 0.9994], ["Si", 0.4969, 0.9954, 0.9979], ["Si", 0.6631, 0.3256, 0.002], ["Si", 0.8303, 0.6614, 0.0011], ["Si", 0.8308, 0.1628, 0.0001], ["C", 0.1642, 0.663, 0.014], ["C", 0.3321, 0.9961, 0.0139], ["C", 0.1634, 0.163, 0.0141], ["C", 0.3307, 0.4967, 0.0137], ["C", 0.4973, 0.8288, 0.0127], ["C", 0.4975, 0.3292, 0.0148], ["C", 0.664, 0.6638, 0.0138], ["C", 0.8312, 0.9962, 0.0137], ["C", 0.6635, 0.1597, 0.0143], ["C", 0.8301, 0.4958, 0.0149], ["C", 0.9976, 0.8291, 0.0143], ["C", 0.9972, 0.3295, 0.0141], ["Si", 0.1667, 0.6661, 0.0565], ["Si", 0.3337, 0.9994, 0.0564], ["Si", 0.1659, 0.1661, 0.0566], ["Si", 0.333, 0.4998, 0.0563], ["Si", 0.4994, 0.8325, 0.0559], ["Si", 0.4994, 0.3328, 0.0568], ["Si", 0.6659, 0.6663, 0.0565], ["Si", 0.8326, 0.9991, 0.0564], ["Si", 0.6655, 0.1646, 0.0566], ["Si", 0.833, 0.4996, 0.057], ["Si", 0.9996, 0.8326, 0.0567], ["Si", 0.9995, 0.3325, 0.0567], ["C", 0.1667, 0.5, 0.0707], ["C", 0.3333, 0.8333, 0.0707], ["C", 0.1667, 1.0, 0.0707], ["C", 0.3333, 0.3333, 0.0707], ["C", 0.5, 0.6667, 0.0707], ["C", 0.5, 0.1667, 0.0707], ["C", 0.6667, 0.5, 0.0707], ["C", 0.8333, 0.8333, 0.0707], ["C", 0.6667, 1.0, 0.0707], ["C", 0.8333, 0.3333, 0.0707], ["C", 0.0, 0.6667, 0.0707], ["C", 0.0, 0.1667, 0.0707], ["Si", 0.1667, 0.5, 0.1133], ["Si", 0.3333, 0.8333, 0.1133], ["Si", 0.1667, 1.0, 0.1133], ["Si", 0.3333, 0.3333, 0.1133], ["Si", 0.5, 0.6667, 0.1133], ["Si", 0.5, 0.1667, 0.1133], ["Si", 0.6667, 0.5, 0.1133], ["Si", 0.8333, 0.8333, 0.1133], ["Si", 0.6667, 1.0, 0.1133], ["Si", 0.8333, 0.3333, 0.1133], ["Si", 0.0, 0.6667, 0.1133], ["Si", 0.0, 0.1667, 0.1133], ["C", 0.1667, 0.6667, 0.1275], ["C", 0.3333, 0.0, 0.1275], ["C", 0.1667, 0.1667, 0.1275], ["C", 0.3333, 0.5, 0.1275], ["C", 0.5, 0.8333, 0.1275], ["C", 0.5, 0.3333, 0.1275], ["C", 0.6667, 0.6667, 0.1275], ["C", 0.8333, 0.0, 0.1275], ["C", 0.6667, 0.1667, 0.1275], ["C", 0.8333, 0.5, 0.1275], ["C", 0.0, 0.8333, 0.1275], ["C", 0.0, 0.3333, 0.1275], ["Si", 0.1667, 0.6667, 0.17], ["Si", 0.3333, 0.0, 0.17], ["Si", 0.1667, 0.1667, 0.17], ["Si", 0.3333, 0.5, 0.17], ["Si", 0.5, 0.8333, 0.17], ["Si", 0.5, 0.3333, 0.17], ["Si", 0.6667, 0.6667, 0.17], ["Si", 0.8333, 0.0, 0.17], ["Si", 0.6667, 0.1667, 0.17], ["Si", 0.8333, 0.5, 0.17], ["Si", 0.0, 0.8333, 0.17], ["Si", 0.0, 0.3333, 0.17], ["C", 1.0, 0.5, 0.184], ["C", 0.1667, 0.8333, 0.184], ["C", 0.0, 0.0, 0.184], ["C", 0.1667, 0.3333, 0.184], ["C", 0.3333, 0.6667, 0.184], ["C", 0.3333, 0.1667, 0.184], ["C", 0.5, 0.5, 0.184], ["C", 0.6667, 0.8333, 0.184], ["C", 0.5, 1.0, 0.184], ["C", 0.6667, 0.3333, 0.184], ["C", 0.8333, 0.6667, 0.184], ["C", 0.8333, 0.1667, 0.184], ["Si", 1.0, 0.5, 0.2267], ["Si", 0.1667, 0.8333, 0.2267], ["Si", 0.0, 0.0, 0.2267], ["Si", 0.1667, 0.3333, 0.2267], ["Si", 0.3333, 0.6667, 0.2267], ["Si", 0.3333, 0.1667, 0.2267], ["Si", 0.5, 0.5, 0.2267], ["Si", 0.6667, 0.8333, 0.2267], ["Si", 0.5, 1.0, 0.2267], ["Si", 0.6667, 0.3333, 0.2267], ["Si", 0.8333, 0.6667, 0.2267], ["Si", 0.8333, 0.1667, 0.2267], ["C", 0.1667, 0.6667, 0.2409], ["C", 0.3333, 0.0, 0.2409], ["C", 0.1667, 0.1667, 0.2409], ["C", 0.3333, 0.5, 0.2409], ["C", 0.5, 0.8333, 0.2409], ["C", 0.5, 0.3333, 0.2409], ["C", 0.6667, 0.6667, 0.2409], ["C", 0.8333, 0.0, 0.2409], ["C", 0.6667, 0.1667, 0.2409], ["C", 0.8333, 0.5, 0.2409], ["C", 0.0, 0.8333, 0.2409], ["C", 0.0, 0.3333, 0.2409], ["H", 0.1667, 0.6667, 0.2649], ["H", 0.3333, 0.0, 0.2649], ["H", 0.1667, 0.1667, 0.2649], ["H", 0.3333, 0.5, 0.2649], ["H", 0.5, 0.8333, 0.2649], ["H", 0.5, 0.3333, 0.2649], ["H", 0.6667, 0.6667, 0.2649], ["H", 0.8333, 0.0, 0.2649], ["H", 0.6667, 0.1667, 0.2649], ["H", 0.8333, 0.5, 0.2649], ["H", 0.0, 0.8333, 0.2649], ["H", 0.0, 0.3333, 0.2649], ["O", 0.7969, 0.3671, 0.7288], ["Zr", 0.912, 0.5198, 0.8149], ["Zr", 0.2152, 0.5266, 0.8659], ["O", 0.6649, 0.3199, 0.9655], ["Zr", 0.5616, 0.2692, 0.8088], ["O", 0.6504, 0.8264, 0.6527], ["O", 0.3407, 0.2473, 0.784], ["O", 0.6548, 0.864, 0.7656], ["N", 0.0959, 0.3483, 0.7818], ["Zr", 0.3149, 0.2969, 0.9361], ["N", 0.3995, 0.077, 0.8311], ["O", 0.9925, 0.4899, 0.9641], ["N", 0.6568, 0.3247, 0.6566], ["O", 0.3308, 0.7838, 0.7751], ["Zr", 0.6609, 0.9031, 0.8674], ["Zr", 0.1221, 0.4748, 0.9352], ["O", 0.351, 0.515, 0.8367], ["Zr", 0.8584, 0.96, 0.7508], ["O", 0.1648, 0.3329, 0.9627], ["O", 0.0911, 0.3901, 0.7096], ["O", 0.6898, 0.74, 0.853], ["Zr", 0.631, 0.1498, 0.7355], ["O", 0.4437, 0.5817, 0.7752], ["Zr", 0.297, 0.409, 0.7978], ["O", 0.2249, 0.9312, 0.7146], ["O", 0.8251, 0.171, 0.6535], ["O", 0.6678, 0.8309, 0.9608], ["O", 0.0878, 0.087, 0.7245], ["O", 0.198, 0.95, 0.7698], ["Sm", 0.658, 0.706, 0.801], ["O", 0.8407, 0.9716, 0.9057], ["Zr", 0.3611, 0.873, 0.8179], ["O", 0.0063, 0.0236, 0.6529], ["O", 0.9686, 0.6808, 0.7182], ["O", 0.7602, 0.291, 0.8264], ["O", 0.1683, 0.8298, 0.9636], ["Sm", 0.4632, 0.1605, 0.8814], ["O", 0.8465, 0.0994, 0.8544], ["O", 0.5536, 0.8837, 0.8308], ["N", 0.0217, 0.4259, 0.8422], ["O", 0.9404, 0.0364, 0.7934], ["Zr", 0.8436, 0.3116, 0.8751], ["Sm", 0.0246, 0.8757, 0.6867], ["N", 0.7674, 0.4234, 0.8979], ["Zr", 0.3042, 0.834, 0.9341], ["O", 0.9917, 0.9819, 0.9634], ["Zr", 0.681, 0.463, 0.9366], ["Zr", 0.6738, 0.0223, 0.9348], ["O", 0.0215, 0.3259, 0.8986], ["O", 0.1403, 0.8107, 0.8225], ["O", 0.2733, 0.7273, 0.8539], ["O", 0.1594, 0.6368, 0.9056], ["Zr", 0.8743, 0.8282, 0.9333], ["O", 0.3449, 0.7023, 0.6526], ["Zr", 0.455, 0.7425, 0.7427], ["Sm", 0.8649, 0.4991, 0.6813], ["N", 0.3206, 0.6549, 0.9586], ["Zr", 0.7064, 0.5566, 0.8702], ["N", 0.8313, 0.6798, 0.6579], ["Zr", 0.2772, 0.1135, 0.7412], ["Sm", 0.156, 0.0299, 0.8139], ["O", 0.8352, 0.7613, 0.7644], ["Zr", 0.1019, 0.7838, 0.8702], ["Zr", 0.5066, 0.3286, 0.6809], ["O", 0.4934, 0.3412, 0.9124], ["O", 0.5035, 0.5024, 0.6543], ["O", 0.1726, 0.8435, 0.6532], ["N", 0.4958, 0.9835, 0.9584], ["O", 0.5723, 0.1364, 0.7766], ["O", 0.0564, 0.9545, 0.8603], ["N", 0.2596, 0.6958, 0.7159], ["N", 0.9899, 0.5628, 0.7692], ["Zr", 0.1544, 0.7564, 0.7475], ["O", 0.8488, 0.154, 0.7379], ["O", 0.1751, 0.3458, 0.6556], ["Zr", 0.6593, 0.6922, 0.6839], ["O", 0.2076, 0.1737, 0.9012], ["O", 0.5311, 0.828, 0.9065], ["O", 0.6783, 0.6458, 0.9126], ["O", 0.2942, 0.936, 0.8968], ["Zr", 0.0288, 0.1063, 0.8788], ["Zr", 0.9909, 0.3808, 0.747], ["N", 0.8974, 0.627, 0.8504], ["N", 0.4597, 0.614, 0.7078], ["O", 0.3155, 0.4894, 0.9094], ["O", 0.8148, 0.8739, 0.7069], ["O", 0.5433, 0.9458, 0.7191], ["N", 0.4707, 0.1877, 0.717], ["O", 0.3415, 0.1707, 0.6546], ["O", 0.6623, 0.1116, 0.8929], ["O", 0.3257, 0.1631, 0.9644], ["O", 0.8227, 0.654, 0.9638], ["Sm", 0.9765, 0.1691, 0.6859], ["O", 0.0382, 0.5113, 0.6529], ["Zr", 0.4888, 0.6447, 0.9334], ["Zr", 0.7951, 0.5599, 0.7496], ["Zr", 0.2697, 0.5476, 0.686], ["N", 0.4962, 0.4904, 0.9608], ["O", 0.6655, 0.5149, 0.7082], ["O", 0.5565, 0.3748, 0.8488], ["O", 0.9855, 0.7806, 0.9074], ["Sm", 0.3728, 0.9064, 0.6838], ["Zr", 0.9572, 0.2196, 0.816], ["N", 0.7058, 0.4873, 0.792], ["O", 0.8242, 0.1547, 0.963], ["O", 0.1269, 0.2235, 0.8372]]}, "definitions": "The barrier for holes is the channel's valence edge less the insulator's, and that for electrons is the insulator's conduction edge less the channel's. By our own rule, the glass's valence edge passes over one filled level for every 20 anions, which in oxides usually puts it 0.2 to 0.7 eV under the highest, and with nitrogen can put it further. Its conduction edge passes over up to as many empty levels that are spread over fewer than ten atoms.", "run_times": ["r²SCAN and HSE06 on the channel's crystal in our DFT code (8 atoms): 8 s on 16 vCPUs (Intel Xeon).", "melt, quench and vibrations of the glass with PET-MAD, 6 runs (101 atoms): 1,404 to 2,249 s each on 4 vCPUs (AMD EPYC, Intel Xeon).", "r²SCAN relaxation of the glass in our DFT code, 6 runs (101 atoms): 191 to 884 s each on 16 vCPUs (AMD EPYC, Intel Xeon).", "levels of the glass in our DFT code, once with HSE06 and twice with dielectric-dependent PBE0, 6 runs (101 atoms): 217 to 870 s each on 16 vCPUs (AMD EPYC, Intel Xeon).", "melt and quench of the insulator on the channel with PET-MAD, 10 runs (274 atoms): 856 to 3,423 s each on 16 vCPUs (AMD EPYC, Intel Xeon).", "r²SCAN relaxation of the stack in our DFT code, 10 runs (370 atoms): 209 to 352 s each on 16 vCPUs (AMD EPYC)."]}